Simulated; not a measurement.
{"formula": "SrMg2Zn2Sn2", "space_group": "R-3m", "property": "Bader charges", "method": {"name": "r²SCAN, with Bader's analysis of the density", "program": "our DFT code", "known_error": "In our tests on over 100 crystals, our DFT code's and VASP's mean charges of an element differed by 0.01 e in the median, and by about 0.3 e at most, in perchlorates, where our DFT code's match a calculation with all the electrons."}, "notes": ["A Bader charge is not an oxidation state: in a salt it's usually smaller, and in an alloy it also counts how the atoms share the space.", "Our own script averages the atoms' charges, and gives any maximum of the density on a bond between two like atoms of a non-metal or metalloid to those atoms.", "Electrons between the atoms, as in an electride, count as an atom's unless the density has a maximum there.", "The values leave out spin–orbit coupling."], "values": {"mean_charges_e": {"Sr": 1.37, "Mg": 1.53, "Zn": -0.65, "Sn": -1.56}, "mean_basin_volumes_Å3": {"Sr": 22.0, "Mg": 6.8, "Zn": 22.7, "Sn": 42.5}}, "structure": {"cell": {"a": 4.668, "c": 26.379}, "sites": [["Sr", "3a", 0, 0, 0], ["Mg", "6c", 0, 0, 0.1392], ["Zn", "6c", 0, 0, 0.4506], ["Sn", "6c", 0, 0, 0.2528]], "relaxed_in": "r²SCAN", "starting_structure": "a calculated one from the Alexandria database"}, "ground_state": {"method": "r²SCAN", "program": "our DFT code", "energy_above_hull_meV_per_atom": 82, "magnetic_order": "none"}, "run_times": {"this_property": ["Our DFT code, r²SCAN single point with Bader charges (7 atoms, 578 k-points): 20 s on 4 vCPUs (AMD EPYC)."]}}